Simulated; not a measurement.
{"formula": "Ca2LaZn2", "space_group": "Cmcm", "property": "plasma frequency and Fermi velocity", "method": {"name": "r²SCAN", "program": "The DFT code and BoltzTraP2 26.3.1", "known_error": "In our tests on 28 metals, its plasma frequencies missed the measured ones by 13% in the median and were mostly too high, most of all in the magnets Fe and FeSn, at 1.7 and 2.6 times the measured."}, "notes": ["BoltzTraP2 interpolated the bands from 983 irreducible k-points. The sums over the Fermi surface are at 300 K, without spin–orbit coupling. The plasma frequency is Drude's, unscreened. All electrons are taken to have one mean free path λ, which isn't calculated. Correlations that make electrons heavier are left out."], "structure": {"cell": {"a": 3.694, "b": 29.202, "c": 5.292}, "sites": [["Ca", "4c", 0, 0.0419, 0.25], ["Ca", "4c", 0, 0.2184, 0.25], ["La", "4c", 0, 0.8651, 0.25], ["Zn", "4c", 0, 0.4501, 0.25], ["Zn", "4c", 0, 0.6277, 0.25]], "relaxed_in": "r²SCAN", "starting_structure": "a calculated one from the Alexandria database"}, "values": {"plasma_frequency_eV": 2.41, "rms_fermi_velocity_1e5_m_per_s": 3.26, "resistivity_times_mean_free_path_1e-16_ohm_m2": 30.6, "lowest_plasma_frequency_eV": 1.32, "highest_plasma_frequency_eV": 3.31, "resistivity_times_mean_free_path_along_best_axis_1e-16_ohm_m2": 18.2, "resistivity_times_mean_free_path_along_worst_axis_1e-16_ohm_m2": 77.0}, "ground_state": {"method": "r²SCAN", "program": "dft", "energy_above_hull_meV_per_atom": 68, "magnetic_order": "none"}, "notes_on_the_results": {"notes": ["The plasma frequency is 3.31 eV along a, 2.18 along c and 1.32 along b, with a root mean square of 2.41. On their own k-mesh, these sums have 0.60 states per eV and atom at the Fermi level.", "The resistivity times λ is 18.2 × 10⁻¹⁶ Ω m² along a, 33.2 along c and 77.0 along b, with a harmonic mean of 30.6."]}, "run_times": {"this_property": ["r²SCAN single point with band energies, 7 runs (10 atoms, 288 k-points): from 12 s (bands at 390 k-points) to 38 s (bands at 983 k-points) on 16 vCPUs (AMD EPYC), summing to 2.5 min.", "BoltzTraP2, band interpolation and Boltzmann transport, 4 runs (10 atoms, 8 bands): from 3 s (80 irreducible k-points) to 8 s (983 irreducible k-points) on 4 vCPUs (AMD EPYC), summing to 18 s.", "Together these used 41 vCPU-minutes."]}}